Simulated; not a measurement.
{"formula": "MgFe2Cl8", "space_group": "C2/m", "property": "orbital make-up of the electronic states", "method": {"name": "r²SCAN+U+rVV10 (U = 2.5 eV on Fe), with Löwdin's projections of the states", "program": "our DFT code", "known_error": "In our tests on eleven compounds of Cr to Ni, VASP's U, which acts on other orbitals than our DFT code's, gave the d states 1 to 9 points more of the valence edge, in one made the lowest empty state another band's, and moved the d states' centre up by up to 0.4 eV and the anion's p down by up to 0.6 in the five where those were compared, while another choice of orbitals often changes a share by 10 to 60% of itself."}, "notes": ["Our DFT code projects the states on free atoms' orbitals, made orthogonal by Löwdin's method, and our own script averages over energy, so counts and shares are approximate.", "A shell's centre is the mean energy of the middle 80% of its filled states, over all its element's atoms, and its marks are the means around their 10% and 90% points. Its count includes its share of the bonds, so a formally empty shell has one too.", "Energies are from the valence-band top, and states are counted down to −12 eV, or −17 for Cl 3p. A shell may have gaps between its marks, so its centre is a mean and needn't be a level. Weight in a distant band can pull a mark far out, and the centre too.", "The U lowers the filled states of the shell that it acts on and raises the empty ones, so these figures depend on its size.", "The shares of the highest filled and the lowest empty state are means over any states that are degenerate with them. Those within 0.3 eV can differ, since a flatter band nearby can outweigh that state.", "The rest of the states lies in shells that aren't named, such as most elements' outer s, or in no orbital, as between the atoms. Most metals' empty p shells aren't projected on, so their neighbours' counts and shares take in part of that weight.", "The remaining notes are on the crystal's structure and ground state.", "In our tests on five chlorides and bromides, the gap in r²SCAN with a U was up to 1.5 eV too narrow.", "r²SCAN+U+rVV10 can choose the wrong magnetic order, or give one to a crystal that really has none."], "caution": "The crystal's structure or ground state is in some doubt; see the notes after the results.", "structure": {"cell": {"a": 12.688, "b": 7.418, "c": 6.013, "beta": 93.76}, "sites": [["Mg", "2a", 0, 0, 0], ["Fe", "4i", 0.1763, 0, 0.6234], ["Cl", "4i", 0.1679, 0, 0.2518], ["Cl", "4i", 0.3402, 0, 0.7367], ["Cl", "8j", 0.0851, 0.2282, 0.7635]], "relaxed_in": "r²SCAN+U+rVV10 (U = 2.5 eV on Fe)", "starting_structure": "a calculated one from the Alexandria database"}, "values": {"filled_shells": {"Fe 3d": {"electrons_per_atom": 5.8, "centre_eV": -5.16, "lower_mark_eV": -6.0, "upper_mark_eV": -1.3}, "Cl 3p": {"electrons_per_atom": 5.5, "centre_eV": -1.47, "lower_mark_eV": -3.2, "upper_mark_eV": -0.2}}, "shares_within_0.3_eV_of_the_valence_band_top_percent": {"Cl 3p": 94, "Fe 3d": 5, "the rest": 1}, "shares_within_0.3_eV_of_the_conduction_band_bottom_percent": {"Fe 3d": 79, "Cl 3p": 18, "the rest": 3}, "shares_of_the_highest_filled_state_percent": {"Cl 3p": 93, "Fe 3d": 7, "the rest": 1}, "shares_of_the_lowest_empty_state_percent": {"Fe 3d": 87, "Cl 3p": 11, "the rest": 2}}, "ground_state": {"method": "r²SCAN+U+rVV10", "program": "our DFT code", "energy_above_hull_meV_per_atom": 62, "magnetic_order": "antiferromagnetic"}, "notes_on_the_results": {"notes": ["The remaining notes are on the crystal's structure and ground state.", "The crystal's relaxation moved far from the starting structure."]}, "run_times": {"this_property": ["Our DFT code, r²SCAN+U+rVV10 single point with density of states (22 atoms, 48 k-points, 360-point k-mesh for the density of states, spin-polarised): 48 s on 16 vCPUs (AMD EPYC)."]}}